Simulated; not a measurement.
{"formula": "Fr2LiDyI6", "space_group": "Fm-3m", "property": "band gap", "method": {"name": "HSE06, without phonons or spin–orbit coupling, but for the values that name the coupling", "program": "our DFT code", "known_error": "In our tests on ten ionic halides to which it gave 4 to 6 eV, HSE06 was 1.1 to 2.6 eV narrower than the measured band gap."}, "notes": ["Real 4f levels can lie within the gap, and absorb light below it.", "The remaining notes are on the crystal's structure and ground state.", "Nearly all the compounds of Fr from which the hull is built are copies of like elements' compounds, so a missing competing phase is likelier than usual.", "Dy is calculated as trivalent, with its 4f electrons held in the core, so their moment and levels are left out. Its PAW file is pslibrary's, regenerated with an added f projector that was set by agreement with VASP.", "The ground state's values with spin–orbit coupling are our DFT code's without it, plus the changes that VASP finds in r²SCAN, since our DFT code can't add it with our PAW files that hold 4f electrons in the core."], "caution": "The crystal's structure or ground state is in some doubt; see the notes after the results.", "values": {"band_gap_eV": 4.07, "gap_type": "direct", "valence_top_at": "Γ", "conduction_bottom_at": "Γ", "least_direct_gap_eV": 4.07, "band_gap_with_spin_orbit_eV": 3.81, "least_direct_gap_with_spin_orbit_eV": 3.81}, "structure": {"cell": {"a": 11.89}, "sites": [["Fr", "8c", 0.25, 0.25, 0.25], ["Li", "4a", 0, 0, 0], ["Dy", "4b", 0.5, 0.5, 0.5], ["I", "24e", 0.2481, 0, 0]], "relaxed_in": "r²SCAN+rVV10", "starting_structure": "a guess, made by putting other elements into another crystal's structure, with its cell estimated from like compounds, by learned potentials and a fit to DFT's volumes"}, "ground_state": {"method": "r²SCAN+rVV10", "program": "our DFT code", "energy_above_hull_meV_per_atom": 0, "band_gap_eV": 3.49, "band_gap_with_spin_orbit_eV": 3.23, "magnetic_order_without_4f_moments": "none"}, "notes_on_the_results": {"notes": ["The gap with spin–orbit coupling is HSE06's, less the 0.26 eV that the coupling takes from the gap in VASP's r²SCAN on this structure. That is only an estimate, and may be too wide, since VASP's band edges weren't searched for. The least direct gap with it is estimated in the same way. The coupling can't be added in our DFT code, since our PAW files with 4f electrons in the core are only scalar-relativistic.", "The remaining notes are on the crystal's structure and ground state.", "The ground state's band edges weren't searched for again with spin–orbit coupling, so its gap with that may be too wide."]}, "run_times": {"this_property": ["Our DFT code, HSE06 single point with band energies (10 atoms, 16 k-points, bands at 2 k-points): 76 s on 32 vCPUs (Intel Xeon)."]}}